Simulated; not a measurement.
{"formula": "TaRhPd6", "space_group": "I4/mmm", "property": "optical response and colour of a metal", "method": {"name": "r²SCAN", "program": "dft", "known_error": "In our tests on 21 metals, its reflectance near 633 nm missed the measured one by 4 percentage points in the median, but by 19 to 28 in copper, TiN and AuAl₂, and in an earlier test by 38 in VN."}, "notes": ["The spectrum is that of independent particles, without local fields or spin–orbit coupling. The free electrons' damping isn't calculated, but taken as 0.1 eV. The transitions between bands are smeared by 0.1 eV, and their lifetimes, which would smooth peaks and dips, are left out.", "A reflectance is a flat surface's at normal incidence, and the colour is that of its mirror reflection in daylight. They and ε are means over polarisations. The film is free-standing and has that mean ε, and the sunlight is AM1.5G. The sphere is far smaller than the wavelength, and a value for a range is a mean over photon energy.", "The lowest plasmon is taken as the first energy at which ε₁ rises through zero with an ε₂ under 2, or under 5 if that zero is sharp. The strongest peak of energy loss can lie far higher. Over 8 eV ε₁ often grazes zero, so the plasmon can be many eV wide, and another zero could have counted. Its energy hasn't been tested against measurement."], "structure": {"cell": {"a": 3.909, "c": 15.65}, "sites": [["Ta", "2a", 0, 0, 0], ["Rh", "2b", 0, 0, 0.5], ["Pd", "4e", 0, 0, 0.252], ["Pd", "8g", 0, 0.5, 0.121]], "relaxed_in": "r²SCAN", "starting_structure": "a calculated one from the Alexandria database"}, "values": {"unscreened_plasma_energy_of_free_electrons_eV": 3.87, "least_unscreened_plasma_energy_over_polarisations_eV": 3.35, "polarisation_of_plasmon_and_onset": "across c", "lowest_plasmon_eV": 8.87, "interband_onset_eV": null, "reflectance_percent": {"450 nm": 64, "550 nm": 66, "633 nm": 66, "650 nm": 66}, "permittivity_at_633_nm": {"ε1": -7.6, "ε2": 34}, "interband_ε2": {"0.5 eV": 60, "0.75 eV": 59, "1 eV": 57, "1.25 eV": 52, "1.5 eV": 45, "2 eV": 33, "3 eV": 17, "5 eV": 6.0}, "plasmonic_quality_−ε1/ε2_at_633_nm": 0.22, "colour_CIELAB": {"L*": 85, "a*": 0, "b*": 2, "C*": 2}, "sunlight_absorbed_by_an_opaque_piece_percent": 34, "daylight_through_a_10_nm_film_percent": 13, "width_of_hyperbolic_range_eV": 0.0, "absorption_of_a_small_sphere_in_water_um2_per_um3": {"400 to 700 nm": 11, "700 to 1350 nm": 3.0}, "mean_interband_ε2_from_800_to_2500_nm": 54}, "ground_state": {"method": "r²SCAN", "program": "dft", "energy_above_hull_meV_per_atom": 30, "magnetic_order": "none"}, "notes_on_the_results": {"notes": ["The free electrons' plasma energy is 3.87 eV (4.1 across c and 3.4 along c). The plasmon is given for light polarised across c, where the crystal conducts best. That polarisation's ε₁ first rises through zero at 0.72 eV, but with an ε₂ of 58 that is too damped to count as a plasmon. The lowest zero that is sharp, or has little loss, is the plasmon at 8.87 eV.", "For light polarised across c, the ε₂ of the transitions between bands is already over 1 at 0.3 eV, the lowest energy that is looked at, so no onset is given. A clear window, in which it stays under 1 just above the plasmon, is looked for only where the plasmon lies under 5 eV.", "At 633 nm, depending on the polarisation, it reflects 65% across c and 68% along c, a contrast of 3 points.", "The absorption of a small sphere of it in water has no strong, clear peak between 0.5 and 5 eV, but rises to 85 μm² per μm³ by 5 eV. The sphere's plasmon needs ε₁ near −3.5 and a small ε₂.", "From 1.12 eV to 1.46 eV, ε₁ is negative for one polarisation and positive for another, and that is the widest of several such stretches. But to count as hyperbolic it has to be larger in size than ε₂ in both, and no such range is 0.05 eV wide. Within that stretch it comes nearest at 1.36 eV, where ε is −3.2 + 43i across c and 3.6 + 54i along c."]}, "run_times": {"this_property": ["r²SCAN single point with independent-particle optics (8 atoms, 512 k-points, 147 bands, k·p interpolation between the k-points): 2.0 min on 4 vCPUs (AMD EPYC)."]}}